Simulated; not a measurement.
{"formula": "Li2MgCrF6", "space_group": "P1", "property": "refractive index and optical absorption", "method": {"name": "r²SCAN+U by independent particles, moved to HSE06's gap, without excitons, local fields, phonons or spin–orbit coupling", "program": "dft", "known_error": "We have no test on magnets, and in our tests on 54 other crystals with direct gaps over 1.2 eV, it missed the refractive index measured below the gap by 3% on average."}, "notes": ["In a magnet one shift for all transitions is crude, and those within an ion's own shell, which colour many such crystals, are missing.", "The onsets share the error of HSE06's gap. In our tests on 44 magnetic insulators of 3d metals, HSE06 missed the measured gap, mostly an edge of absorption, by 0.7 eV on average, and was usually too wide.", "Coordinates of k are in the reciprocal axes of the conventional cell.", "The remaining notes are on the crystal's structure and ground state.", "In our tests on five chlorides and bromides, the gap in r²SCAN with a U was up to 1.5 eV too narrow. We have tested no fluoride, whose gap may be several eV too narrow.", "r²SCAN+U can choose the wrong magnetic order, or give one to a crystal that really has none."], "caution": "Some of these results are doubtful; see the notes after them.", "values": {"refractive_index_at_long_wavelengths": 1.42, "electronic_permittivity": 2.02, "refractive_index_at_589_nm": 1.43, "birefringence_at_long_wavelengths": 0.004, "birefringence_at_589_nm": 0.004, "abbe_number": 97, "onset_of_direct_absorption_at_1_per_μm_eV": 4.49, "onset_above_band_gap_eV": 0.07, "onset_of_direct_absorption_at_10_per_μm_eV": 9.53, "direct_absorption_at_589_nm_per_μm": 0, "efficiency_of_an_ideal_solar_cell_0.5_μm_thick_by_direct_absorption_percent": 0.0}, "structure": {"cell": {"a": 4.987, "b": 5.162, "c": 5.352, "alpha": 64.52, "beta": 89.83, "gamma": 61.61}, "sites": [["Li", "1a", 0, 0, 0], ["Li", "1a", 0.4913, 0.9844, 0.51], ["Mg", "1a", 0.2762, 0.4326, 0.88], ["Cr", "1a", 0.773, 0.4326, 0.3723], ["F", "1a", 0.0337, 0.5805, 0.1413], ["F", "1a", 0.2115, 0.8849, 0.7048], ["F", "1a", 0.3382, 0.9902, 0.1601], ["F", "1a", 0.5459, 0.2573, 0.647], ["F", "1a", 0.679, 0.2514, 0.1471], ["F", "1a", 0.8819, 0.5595, 0.6465]], "relaxed_in": "r²SCAN+U (U = 1 eV on Cr)", "starting_structure": "a calculated one from the Alexandria database"}, "ground_state": {"method": "r²SCAN+U", "program": "dft", "energy_above_hull_meV_per_atom": 55, "magnetic_order": "ferromagnetic", "kind_of_order_is_decided_in_this_method": false}, "notes_on_the_results": {"notes": ["Every transition is moved up by 2.07 eV, which makes the least direct gap 4.46 eV, as in HSE06. The band gap in HSE06 is 4.42 eV, and without phonons nothing is absorbed between the two.", "The transition across r²SCAN+U's least direct gap, at the zone-boundary point k = (0, 0.5, 0.5), is forbidden or nearly so: its Kane energy 2|p|²/m is under 0.01 eV. No transition at that point up to 3.0 eV higher has a mean Kane energy of 1 eV.", "Some polarisation reaches 1 per μm at 4.46 eV, but from 4.63 to 5.61 eV none does, and only at 9.20 eV do they all. The first polarisation lies at 44° from b and the last at 27° from b, 69° apart. In between, the strongest absorption falls back to 0.00 per μm, at 4.85 eV.", "A weaker band lies below the main absorption, and the onset at 1 per μm may be either's.", "The remaining notes are on the crystal's structure and ground state.", "The lowest calculated mixture of competing phases rests on the fitted energy of Cr, with which that metal's compounds are usually off by 0.1 eV for each of its atoms, and seldom by over 0.3. Alloys and other metal-rich compounds of Cr are left out in r²SCAN+U, and one of them might lower the mixture.", "The magnetic order is undecided, since the lowest states are too close to rank with confidence."]}, "run_times": {"this_property": ["HSE06 single point with band energies (10 atoms, 80 k-points, bands at 4 k-points, spin-polarised): 15 s on 16 vCPUs (AMD EPYC).", "r²SCAN+U single point with independent-particle optics (10 atoms, 392 k-points, 69 bands, k·p interpolation between the k-points, spin-polarised): 26 s on 16 vCPUs (AMD EPYC).", "r²SCAN+U single point with independent-particle optics (10 atoms, 392 k-points, 1 k-point for the optics, 19 empty bands, spin-polarised): 29 s on 16 vCPUs (AMD EPYC).", "Together these used 19 vCPU-minutes."]}}